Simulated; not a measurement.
{"series": "Capture at the (0/-1) level of C_Al in α-Al₂O₃, alone and with a neighbouring defect", "what_changes": "the neighbour", "about": "These values are gathered from the members' own records, and the series may have further members that aren't given here. A pair of members is compared in the methods that have both. The methods disagree on it if two put it in opposite orders, each by more than any stated margin, and it's otherwise too close to tell if one is within that margin. Signs are counted likewise. A percentage is null where the mean size is within the margin. Agreement between methods doesn't show that they're right.", "quantities": [{"quantity": "the level above the valence band, in eV", "methods_and_checks": ["DFT, in supercells of 120 to 224 sites, with the screened hybrid HSE06, r²SCAN with 1/ε∞ of exact exchange (DD-r²SCAN), the middle-range hybrid HISS and plain r²SCAN. Each has its own band edges and its own curves, along the line between the two charges' minima. A small v is a vacancy. HSE06's levels passed their lab check, missing 55 measured ones, mostly in Si, Ge and GaN, by 0.13 eV on average (10% of the gap), while HISS's and r²SCAN's failed it. HSE06's differences within a host missed by 0.14 eV, nearly their own mean size, its only three in oxides were about 0.4 eV too shallow, and no gate oxide or silicon nitride was checked."], "members": [{"member": "C_Al", "note": "Its own record has further notes. In C_Al(0), C has left its site. In C_Al(-1), C has left its site.", "DD-r²SCAN": 6.25, "HISS": 5.78, "r²SCAN": 4.24}, {"member": "C_Al–v_Al", "note": "Its own record has further notes. In C_Al–v_Al(0), C has left its site. In C_Al–v_Al(-1), C has left its site.", "DD-r²SCAN": 2.49, "r²SCAN": 0.81}, {"member": "C_Al–v_O", "note": "0 is never the stable charge. Its own record has further notes. In C_Al–v_O(0), C has left its site. The search for starts, in HSE06 or r²SCAN, met a state well under its own lowest C_Al–v_O(-1), at this charge or another, in which the host had rearranged further or another defect had formed. That state wasn't taken as a start.", "DD-r²SCAN": 5.3, "HISS": 4.99, "r²SCAN": 3.52}, {"member": "C_Al–H_i", "note": "-1 is never the stable charge. Its own record has further notes.", "DD-r²SCAN": 6.49, "HISS": 6.22, "r²SCAN": 4.61}, {"member": "C_Al–C_Al", "note": "-1 is never the stable charge. Its own record has further notes.", "DD-r²SCAN": 6.58, "HISS": 6.34, "r²SCAN": 4.74}, {"member": "C_Al–C_O", "DD-r²SCAN": 4.7, "r²SCAN": 2.79}, {"member": "C_Al–N_O", "note": "-1 is never the stable charge. Its own record has further notes. In C_Al–N_O(-1), C has left its site.", "DD-r²SCAN": 6.79, "HISS": 6.43, "r²SCAN": 4.91}, {"member": "C_Al–O_i", "note": "0 is never the stable charge. Its own record has further notes.", "DD-r²SCAN": 3.93, "HISS": 3.39, "r²SCAN": 2.26}, {"member": "C_Al–Mg_Al", "DD-r²SCAN": 6.16, "HISS": 5.8, "r²SCAN": 4.26}, {"member": "C_Al–Ca_Al", "DD-r²SCAN": 6.22, "HISS": 5.86, "r²SCAN": 4.32}, {"member": "C_Al–Zn_Al", "note": "Its own record has further notes. In C_Al–Zn_Al(-1), C has left its site.", "DD-r²SCAN": 6.17, "HISS": 5.81, "r²SCAN": 4.27}, {"member": "C_Al–Y_Al", "note": "Its own record has further notes. In C_Al–Y_Al(0), C has left its site. In C_Al–Y_Al(-1), C has left its site.", "DD-r²SCAN": 6.11, "HISS": 5.63, "r²SCAN": 4.11}, {"member": "C_Al–La_Al", "note": "Its own record has further notes.", "DD-r²SCAN": 6.24, "HISS": 5.84, "r²SCAN": 4.21}, {"member": "C_Al–Hf_Al", "note": "-1 is never the stable charge. Its own record has further notes. In C_Al–Hf_Al(0), C has left its site. In C_Al–Hf_Al(-1), C has left its site.", "DD-r²SCAN": 6.71, "HISS": 6.47, "r²SCAN": 4.92}]}, {"quantity": "the mean of the two charges' relaxation energies, in eV", "methods_and_checks": ["DFT, in supercells of 120 to 224 sites, with the screened hybrid HSE06, r²SCAN with 1/ε∞ of exact exchange (DD-r²SCAN), the middle-range hybrid HISS and plain r²SCAN. Each has its own band edges and its own curves, along the line between the two charges' minima. A small v is a vacancy. These missed their lab check: 20 in HSE06, mostly in GaN, were too large by 0.17 eV on average (53% of their mean), as an offset and not a factor, though changes within a host were good to 28%."], "members": [{"member": "C_Al", "note": "Its own record has further notes. In C_Al(0), C has left its site. In C_Al(-1), C has left its site.", "DD-r²SCAN": 2.89, "HISS": 2.87, "r²SCAN": 2.66}, {"member": "C_Al–v_Al", "note": "Its own record has further notes. In C_Al–v_Al(0), C has left its site. In C_Al–v_Al(-1), C has left its site.", "DD-r²SCAN": 1.62, "HISS": 1.61, "r²SCAN": 0.58}, {"member": "C_Al–v_O", "note": "0 is never the stable charge. Its own record has further notes. In C_Al–v_O(0), C has left its site.", "DD-r²SCAN": 3.13, "HISS": 3.17, "r²SCAN": 2.78}, {"member": "C_Al–H_i", "note": "-1 is never the stable charge. Its own record has further notes. HSE06's, DD-r²SCAN's, HISS's and r²SCAN's rest on an extended curve.", "r²SCAN": 3.64}, {"member": "C_Al–C_Al", "note": "-1 is never the stable charge. Its own record has further notes. HSE06's, DD-r²SCAN's, HISS's and r²SCAN's rest on an extended curve.", "DD-r²SCAN": 4.14, "HISS": 4.18}, {"member": "C_Al–C_O", "DD-r²SCAN": 1.51, "HISS": 1.51, "r²SCAN": 1.38}, {"member": "C_Al–N_O", "note": "-1 is never the stable charge. Its own record has further notes. In C_Al–N_O(-1), C has left its site.", "DD-r²SCAN": 1.97}, {"member": "C_Al–O_i", "note": "0 is never the stable charge. Its own record has further notes.", "DD-r²SCAN": 1.86, "r²SCAN": 1.39}, {"member": "C_Al–Mg_Al", "DD-r²SCAN": 2.19, "HISS": 2.14, "r²SCAN": 1.97}, {"member": "C_Al–Ca_Al", "DD-r²SCAN": 2.18, "HISS": 2.13, "r²SCAN": 1.95}, {"member": "C_Al–Zn_Al", "note": "Its own record has further notes. In C_Al–Zn_Al(-1), C has left its site.", "DD-r²SCAN": 2.22, "HISS": 2.17, "r²SCAN": 2.01}, {"member": "C_Al–Y_Al", "note": "Its own record has further notes. In C_Al–Y_Al(0), C has left its site. In C_Al–Y_Al(-1), C has left its site.", "DD-r²SCAN": 2.82, "HISS": 2.81, "r²SCAN": 2.59}, {"member": "C_Al–La_Al", "note": "Its own record has further notes.", "DD-r²SCAN": 2.62, "HISS": 2.61, "r²SCAN": 2.24}, {"member": "C_Al–Hf_Al", "note": "-1 is never the stable charge. Its own record has further notes. In C_Al–Hf_Al(0), C has left its site. In C_Al–Hf_Al(-1), C has left its site. r²SCAN's rests on an extended curve.", "DD-r²SCAN": 2.55, "HISS": 2.51}]}, {"quantity": "the classical barrier to capturing an electron, in eV, where the level is in the gap and the curves give one under 2.5", "methods_and_checks": ["DFT, in supercells of 120 to 224 sites, with the screened hybrid HSE06, r²SCAN with 1/ε∞ of exact exchange (DD-r²SCAN), the middle-range hybrid HISS and plain r²SCAN. Each has its own band edges and its own curves, along the line between the two charges' minima. A small v is a vacancy. These missed their lab check: half of 16 in HSE06 were 0.12 to 2.3 eV where the measured activation energy is under 0.09, so a high one doesn't show that the real capture is slow."], "members": [{"member": "C_Al", "note": "Its own record has further notes. In C_Al(0), C has left its site. In C_Al(-1), C has left its site.", "r²SCAN": 0.01}, {"member": "C_Al–v_Al", "note": "Its own record has further notes. In C_Al–v_Al(0), C has left its site. In C_Al–v_Al(-1), C has left its site. HSE06's is over 2.5."}, {"member": "C_Al–v_O", "note": "0 is never the stable charge. Its own record has further notes. In C_Al–v_O(0), C has left its site. HSE06's, HISS's and r²SCAN's rest on an extended curve.", "HISS": 0.04, "r²SCAN": 0.03}, {"member": "C_Al–H_i", "note": "-1 is never the stable charge. Its own record has further notes. HSE06's and r²SCAN's rest on an extended curve."}, {"member": "C_Al–C_Al", "note": "-1 is never the stable charge. Its own record has further notes. HSE06's is 0.2 to 0.4, by where the extension begins. DD-r²SCAN's rests on an extended curve."}, {"member": "C_Al–C_O"}, {"member": "C_Al–N_O", "note": "-1 is never the stable charge. Its own record has further notes. In C_Al–N_O(-1), C has left its site."}, {"member": "C_Al–O_i", "note": "0 is never the stable charge. Its own record has further notes."}, {"member": "C_Al–Mg_Al"}, {"member": "C_Al–Ca_Al"}, {"member": "C_Al–Zn_Al", "note": "Its own record has further notes. In C_Al–Zn_Al(-1), C has left its site."}, {"member": "C_Al–Y_Al", "note": "Its own record has further notes. In C_Al–Y_Al(0), C has left its site. In C_Al–Y_Al(-1), C has left its site.", "r²SCAN": 0.02}, {"member": "C_Al–La_Al", "note": "Its own record has further notes."}, {"member": "C_Al–Hf_Al", "note": "-1 is never the stable charge. Its own record has further notes. In C_Al–Hf_Al(0), C has left its site. In C_Al–Hf_Al(-1), C has left its site. HSE06's is 0.2 to 0.3, by where the extension begins. DD-r²SCAN's, HISS's and r²SCAN's rest on an extended curve."}]}, {"quantity": "the classical barrier to capturing a hole, in eV, where the level is in the gap and the curves give one under 2.5", "methods_and_checks": ["DFT, in supercells of 120 to 224 sites, with the screened hybrid HSE06, r²SCAN with 1/ε∞ of exact exchange (DD-r²SCAN), the middle-range hybrid HISS and plain r²SCAN. Each has its own band edges and its own curves, along the line between the two charges' minima. A small v is a vacancy. These missed their lab check: half of 16 in HSE06 were 0.12 to 2.3 eV where the measured activation energy is under 0.09, so a high one doesn't show that the real capture is slow."], "members": [{"member": "C_Al", "note": "Its own record has further notes. In C_Al(0), C has left its site. In C_Al(-1), C has left its site. r²SCAN's rests on an extended curve."}, {"member": "C_Al–v_Al", "note": "Its own record has further notes. In C_Al–v_Al(0), C has left its site. In C_Al–v_Al(-1), C has left its site. DD-r²SCAN's and HISS's rest on an extended curve. In HSE06 the carrier moves to other atoms on the way to the valence band, and the curves follow it.", "HISS": 0.02, "r²SCAN": 0.03}, {"member": "C_Al–v_O", "note": "0 is never the stable charge. Its own record has further notes. In C_Al–v_O(0), C has left its site. HSE06's is not found, as the level stops moving."}, {"member": "C_Al–H_i", "note": "-1 is never the stable charge. Its own record has further notes. HSE06's is over 2.5."}, {"member": "C_Al–C_Al", "note": "-1 is never the stable charge. Its own record has further notes. HSE06's is not found, as the level stops moving."}, {"member": "C_Al–C_O", "note": "r²SCAN's rests on an extended curve."}, {"member": "C_Al–N_O", "note": "-1 is never the stable charge. Its own record has further notes. In C_Al–N_O(-1), C has left its site."}, {"member": "C_Al–O_i", "note": "0 is never the stable charge. Its own record has further notes. HSE06's is not found, as the level stops moving. DD-r²SCAN's and HISS's rest on an extended curve. In HSE06 and r²SCAN the carrier moves to other atoms on the way to the valence band, and the curves follow it."}, {"member": "C_Al–Mg_Al"}, {"member": "C_Al–Ca_Al"}, {"member": "C_Al–Zn_Al", "note": "Its own record has further notes. In C_Al–Zn_Al(-1), C has left its site."}, {"member": "C_Al–Y_Al", "note": "Its own record has further notes. In C_Al–Y_Al(0), C has left its site. In C_Al–Y_Al(-1), C has left its site. r²SCAN's rests on an extended curve."}, {"member": "C_Al–La_Al", "note": "Its own record has further notes. HSE06's is over 2.5."}, {"member": "C_Al–Hf_Al", "note": "-1 is never the stable charge. Its own record has further notes. In C_Al–Hf_Al(0), C has left its site. In C_Al–Hf_Al(-1), C has left its site. HSE06's is not found, as the level stops moving."}]}]}